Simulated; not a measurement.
{"formula": "V2SiO5", "space_group": "Fddd", "property": "electronic permittivity and Born charges", "method": {"name": "HSE06 perturbation theory, with the ions held, on the structure from r²SCAN+U (U = 1 eV on V), in its magnetic order", "program": "dft", "known_error": "In our tests of HSE06 on 15 magnetic insulators, beside four in which it gave no value or didn't finish, the electronic permittivity was typically 6% from the measured one, and no crystal's mean error was much over 10%, except in two compounds of Eu, whose values were 20 and 51% too high."}, "notes": ["The indices and the reflectance, at normal incidence, hold well below the gap and above the vibrations, and the polarisability is by Clausius and Mossotti's relation. A single permittivity is a mean over directions, and the single index and the reflectance follow from the mean electronic permittivity. The principal indices are listed lowest first, and the birefringence is their spread.", "Tensors have x along a and y in the plane of a and b, and a Born tensor is that of the atom at its site's listed position, with a row for each direction of the field. An element's sites are numbered in the structure's order.", "The structure's stability wasn't tested in HSE06.", "The remaining notes are on the crystal's structure and ground state.", "In our tests on oxides, the gap in r²SCAN with a U missed measured ones by 0.5 eV on average, and was about as often too wide as too narrow.", "r²SCAN+U can choose the wrong magnetic order, or give one to a crystal that really has none.", "With a U, an order of the d orbitals can distort a crystal far more than it really does."], "caution": "Some of these results are doubtful; see the notes after them.", "structure": {"origin_choice": 2, "cell": {"a": 7.503, "b": 7.689, "c": 12.448}, "sites": [["V", "16c", 0, 0, 0], ["Si", "8b", 0.125, 0.125, 0.625], ["O", "8a", 0.125, 0.125, 0.125], ["O", "32h", 0.003, 0.0004, 0.3042]], "relaxed_in": "r²SCAN+U (U = 1 eV on V)", "starting_structure": "a calculated one from the Alexandria database"}, "values": {"electronic_permittivity": 3.86, "refractive_index": 1.97, "principal_refractive_indices": [1.912, 1.961, 2.02], "birefringence": 0.108, "reflectance_below_the_gap": 0.106, "electronic_polarisability_Å3_per_formula_unit": 10.5, "electronic_permittivity_tensor": [[4.08, 0, 0], [0, 3.85, 0], [0, 0, 3.66]], "born_charges_e": [{"site": "V", "mean": 3.43, "tensor": [[3.83, 0.66, -0.09], [0.62, 3.32, 0.23], [0.07, 0.37, 3.16]]}, {"site": "Si", "mean": 3.9, "tensor": [[4.22, 0, 0], [0, 3.92, 0], [0, 0, 3.57]]}, {"site": "O1", "mean": -2.25, "tensor": [[-1.74, 0, 0], [0, -1.7, 0], [0, 0, -3.3]]}, {"site": "O2", "mean": -2.13, "tensor": [[-2.53, -0.34, 0.7], [-0.35, -2.21, 0.61], [0.72, 0.61, -1.65]]}]}, "ground_state": {"method": "r²SCAN+U", "program": "dft", "energy_above_hull_meV_per_atom": 0, "magnetic_order": "antiferromagnetic"}, "notes_on_the_results": {"notes": ["Where the gap without exact exchange is narrow or closed, as it is here, HSE06's electronic permittivity can be far off.", "The remaining notes are on the crystal's structure and ground state.", "The crystal's relaxation began in space group I4_1/amd with 16 atoms in the primitive cell, and didn't keep that symmetry."]}, "run_times": {"this_property": ["HSE06 single point (16 atoms, 32 k-points, spin-polarised): 3.1 min on 16 vCPUs (AMD EPYC).", "HSE06 DFPT permittivity and Born charges with their ground state (16 atoms, 32 k-points, spin-polarised): 15 min on 16 vCPUs (AMD EPYC).", "Together these used 4.9 vCPU-hours."]}}